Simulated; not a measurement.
{"formula": "Dy4GaSbS9", "space_group": "Aea2", "property": "relaxed structure and ground state", "method": {"name": "r²SCAN+D3", "program": "our DFT code", "in_general": "The crystal is relaxed with density functional theory in our DFT code, a plane-wave PAW code, using r²SCAN+D3, with spin. That is r²SCAN, a meta-GGA functional, with the D3(BJ) correction for dispersion forces. DFT starts from a learned potential's guess (PET-MAD or PET-OMat) where that lies near the starting structure, and from the starting structure too where the guess goes far. A few collinear magnetic orders are tried wherever a moment survives, and the relaxation keeps the starting symmetry unless such an order lowers it. All this is at 0 K, for perfectly ordered crystals, without zero-point energy, spin–orbit coupling or a Hubbard U. D3 adds an attraction between pairs of atoms, whose strength goes by their elements and their numbers of neighbours. It is used with Becke–Johnson damping and without its three-body term. D4 has one, but its pair terms differ too, since they depend on charges and have other fitted numbers. In the binding between layers, chains or molecules, that difference outweighed the triples in about half of 38 crystals that we compared. For some elements the pairs' strength can change abruptly with the number of neighbours, which put steps of up to 75 meV per atom in the energies of their measured crystals as we scaled the cells. Such steps turned up with Cr, Mn, Fe, Co, Ni, Ge, Mo, Tc, Ru, Pd, In, Sn, W, Re, Tl and Pb, though seldom with some of them.", "caveats": ["Holding 4f in the core leaves false steps in formation energy. Beyond La's own error against measurement, our sesquioxides in plain r²SCAN are bound too weakly by 0.4 eV for each Pr, 0.25 for Nd and 0.1 for Sm, and too strongly by up to 0.1 for Tb to Er and 0.2 for Tm.", "The steps are smaller in alloys. The energy above competing phases mostly cancels these steps. A frozen 4f shell overstates the lanthanides' contraction. In our r²SCAN tests against measured cells, insulators' volumes were typically 2% too large with Pr or Nd and 1 to 2% too small with Dy to Tm, against 0.5% too large with Y, La or Lu.", "Our PAW files hold the 4f electrons of Dy in the core, as those of a trivalent ion, so its 4f moments and levels are left out unless a method treats that shell by name."]}, "notes": ["Dy is calculated as trivalent, with its 4f electrons held in the core, so their moment and levels are left out. Its PAW file is pslibrary's, regenerated by Quantum ESPRESSO 7.5's atomic code with an added f projector that was set by agreement with VASP.", "Holding 4f in the core leaves false steps in formation energy. Beyond La's own error against measurement, our sesquioxides in plain r²SCAN are bound too weakly by 0.4 eV for each Pr, 0.25 for Nd and 0.1 for Sm, and too strongly by up to 0.1 for Tb to Er and 0.2 for Tm. Gd's and Lu's, with 4f in the valence, are 0.15 and 0.2 too weak on that scale. The steps are smaller in alloys. The energy above competing phases mostly cancels these steps. A frozen 4f shell overstates the lanthanides' contraction. In our r²SCAN tests against measured cells, insulators' volumes were typically 2% too large with Pr or Nd and 1 to 2% too small with Dy to Tm, against 0.5% too large with Y, La or Lu."], "structure": {"cell": {"a": 13.419, "b": 13.753, "c": 13.973}, "sites": [["Dy", "8b", 0.1005, 0.172, 0], ["Dy", "8b", 0.1034, 0.1093, 0.4515], ["Dy", "8b", 0.1849, 0.1662, 0.7183], ["Dy", "8b", 0.1867, 0.3904, 0.4915], ["Ga", "8b", 0.0907, 0.395, 0.2269], ["Sb", "8b", 0.1142, 0.4201, 0.7608], ["S", "4a", 0, 0, 0.0084], ["S", "4a", 0, 0, 0.633], ["S", "8b", 0.0122, 0.1938, 0.8206], ["S", "8b", 0.0682, 0.2533, 0.5752], ["S", "8b", 0.0815, 0.0952, 0.2539], ["S", "8b", 0.0999, 0.409, 0.9355], ["S", "8b", 0.1896, 0.3009, 0.1316], ["S", "8b", 0.1967, 0.4881, 0.3161], ["S", "8b", 0.2437, 0.233, 0.386], ["S", "8b", 0.2473, 0.0574, 0.071]], "relaxed_in": "r²SCAN+D3", "starting_structure": "a measured one from the Crystallography Open Database", "before_relaxation": {"space_group": "Aea2", "cell": {"a": 13.476, "b": 13.81, "c": 14.011}, "sites": [["Dy", "8b", 0.1007, 0.1714, 0], ["Dy", "8b", 0.1037, 0.1111, 0.448], ["Dy", "8b", 0.183, 0.1655, 0.717], ["Dy", "8b", 0.1869, 0.3905, 0.4901], ["Ga", "8b", 0.0917, 0.3945, 0.2268], ["Sb", "8b", 0.113, 0.4199, 0.7597], ["S", "4a", 0, 0, 0.0085], ["S", "4a", 0, 0, 0.6344], ["S", "8b", 0.0104, 0.1956, 0.8212], ["S", "8b", 0.0681, 0.2534, 0.5738], ["S", "8b", 0.0818, 0.0944, 0.2499], ["S", "8b", 0.0991, 0.4103, 0.9335], ["S", "8b", 0.1902, 0.301, 0.1311], ["S", "8b", 0.1966, 0.4888, 0.3156], ["S", "8b", 0.2453, 0.2338, 0.3845], ["S", "8b", 0.2485, 0.0574, 0.0693]]}}, "values": {"volume_Å3_per_atom": 21.49, "density_g_per_cm3": 5.82, "formation_energy_eV_per_atom": -1.841, "band_gap_eV": 2.59, "least_direct_gap_eV": 2.65, "magnetic_order_without_4f_moments": "none"}, "measured": ["Measured at an unlisted temperature: a = 13.476 Å, b = 13.810 Å and c = 14.011 Å (Chen et al., Journal of the American Chemical Society, 2011; COD 4105843). The relaxed volume is 1.1% smaller. In the measured cell, the relaxed fractional coordinates put every atom within 0.05 Å of its measured place."], "notes_on_the_results": {"notes": ["Relaxed Dy₄GaSbS₉: space group Aea2, 60 atoms in the primitive cell, 21.49 Å³ per atom, 5.82 g/cm³", "Neighbours: Dy1 has 7 S (6 at 2.70 to 2.82 and 1 at 3.38 Å) [1 more S at 3.71 Å]. Dy2 has 7 S (6 at 2.67 to 2.78 and 1 at 3.26 Å) [2 more S at 3.62 to 3.68 Å]. Dy3 has 8 S (6 at 2.69 to 2.81 and 2 at 3.32 to 3.58 Å). Dy4 has 7 S at 2.68 to 2.98 Å [1 more S at 3.76 Å]. Ga has 4 S (1 at 2.26, 2 at 2.28 and 1 at 2.30 Å) [GaS₄ tetrahedron, angles 106 to 113°]. Sb has 4 S (2 at 2.45, 1 at 2.64 and 1 at 2.81 Å) [SbS₄, all to one side, with angles of 80 to 159°]. S1 has 4 Dy (2 at 2.73 and 2 at 2.93 Å). S2 has 2 Ga at 2.30 Å (110° apart) and 4 Dy (2 at 3.26 and 2 at 3.58 Å). S3 has 1 Ga at 2.26 Å and 2 Dy at 2.75 and 2.79 Å. S4 and S9 have 4 Dy at 2.67 to 2.81 Å. S5 has 2 Sb at 2.45 and 2.64 Å and 2 Dy at 2.78 and 3.32 Å. S6 has 1 Sb at 2.45 Å and 4 Dy (3 at 2.75 to 2.98 and 1 at 3.38 Å). S7 has 1 Ga at 2.28 Å and 3 Dy (1 at 2.78, 1 at 2.82 and 1 at 2.85 Å). S8 has 1 Ga at 2.28 Å, 2 Dy at 2.80 and 2.81 Å and 1 Sb at 2.81 Å. S10 has 4 Dy (1 at 2.68, 2 at 2.70 and 1 at 2.71 Å). The shortest Dy–Sb distance is 3.67 Å, Sb–Sb 3.77 Å, Ga–Ga 3.78 Å, Dy–Ga 3.80 Å and Dy–Dy 3.95 Å.", "Formation energy: −1.841 eV per atom, from hcp Dy (space group P6_3/mmc, with weak ferromagnetic 5d moments in r²SCAN+D3), α-Ga (space group Cmce), rhombohedral Sb (space group R-3m) and orthorhombic S₈ (space group Fddd).", "Magnetism: no moments survive from a start with parallel spins. Dy's 4f moment is left out, since its 4f electrons are held in the core.", "Band gap (r²SCAN+D3): 2.59 eV, indirect, from a point near k = (0.33, 0, 0) to the zone-boundary point k = (0.5, 0, 1). The least direct gap is 2.65 eV, at a point near k = (0.33, 0, 0). Here k is in the reciprocal axes of the conventional cell."]}, "run_times": {"this_calculation": ["The learned potential PET-OMat, first guess at the structure, which DFT may not use (60 atoms): 9 s on 4 vCPUs (Intel Xeon).", "Our DFT code, r²SCAN+D3 single point, 2 runs (60 atoms): 52 s (8 k-points, spin-polarised) and 2.1 min (32 k-points) on 16 vCPUs (Intel Xeon).", "Our DFT code, r²SCAN+D3 relaxation (60 atoms, 8 k-points, 6 steps): 34 s on 16 vCPUs (AMD EPYC).", "Our DFT code, r²SCAN+D3 single point with band energies, 3 runs (60 atoms, 8 k-points): from 90 s (bands at 24 k-points) to 2.9 min (bands at 47 k-points) on 16 vCPUs, summing to 6.6 min.", "s-dftd3, D3 dispersion energies at several volumes (60 atoms): 1 s on 4 vCPUs (Intel Xeon).", "Together these used 2.7 vCPU-hours."]}}